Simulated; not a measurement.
{"formula": "Rb2AuO2", "space_group": "I4/mmm", "property": "refractive index and optical absorption", "method": {"name": "r²SCAN+rVV10 by independent particles, moved to HSE06's gap, without excitons, local fields, phonons or spin–orbit coupling", "program": "dft", "known_error": "We have no test on magnets, and in our tests on 54 other crystals with direct gaps over 1.2 eV, it missed the refractive index measured below the gap by 3% on average."}, "notes": ["The onsets share the error of HSE06's gap. We have no test on such magnets, and in our tests on 44 magnetic insulators of 3d metals HSE06 missed the measured gap by 0.7 eV on average.", "The remaining notes are on the crystal's structure and ground state.", "Where the moments lie on non-metals, the gap in r²SCAN+rVV10 can be far narrower than a hybrid functional's.", "r²SCAN+rVV10 can choose the wrong magnetic order, or give one to a crystal that really has none."], "caution": "Some of these results are doubtful; see the notes after them.", "structure": {"cell": {"a": 4.106, "c": 13.684}, "sites": [["Rb", "4e", 0, 0, 0.3451], ["Au", "2a", 0, 0, 0], ["O", "4e", 0, 0, 0.14]], "relaxed_in": "r²SCAN+rVV10", "starting_structure": "a calculated one from the Alexandria database"}, "values": {"refractive_index_at_long_wavelengths": 1.99, "electronic_permittivity": 4.05, "refractive_index_at_589_nm": 2.03, "refractive_index_at_589_nm_by_polarisation": {"across c": 1.69, "along c": 2.78}, "birefringence_at_long_wavelengths": 0.585, "birefringence_at_589_nm": 1.428, "abbe_number": null, "onset_of_direct_absorption_at_1_per_μm_eV": 1.64, "onset_above_band_gap_eV": 0.06, "onset_of_direct_absorption_at_10_per_μm_eV": 2.09, "direct_absorption_at_589_nm_per_μm": 11, "efficiency_of_an_ideal_solar_cell_0.5_μm_thick_by_direct_absorption_percent": 18.6}, "ground_state": {"method": "r²SCAN+rVV10", "program": "dft", "energy_above_hull_meV_per_atom": 37, "magnetic_order": "antiferromagnetic"}, "notes_on_the_results": {"notes": ["Every transition is moved up by 1.27 eV, which makes the least direct gap 1.64 eV, as in HSE06. The band gap in HSE06 is 1.59 eV, and without phonons nothing is absorbed between the two.", "The transition across r²SCAN+rVV10's least direct gap is forbidden or nearly so: its Kane energy 2|p|²/m is under 0.01 eV. No transition at that point up to 3.0 eV higher has a mean Kane energy of 1 eV.", "Some polarisation reaches 1 per μm at 1.64 eV, and at 1.73 eV all of them do, a spread of 0.09 eV. By axis, it is first reached at 1.64 eV across c and 1.73 eV along c.", "Up to 9 eV, the mean ε₂, smoothed by 0.1 eV, has peaks of 1.2 at 2.0 eV, 15 at 3.1 eV, 0.53 at 4.8 eV and 5.7 at 6.5 eV.", "Light of 589 nm lies above the direct gap, so the index there is the real part of a complex one, which we haven't tested and which can change fast with the wavelength. The mean index doesn't rise from 656 nm to 486, where it is 2.31 and 2.29, so it has no Abbe number.", "The mean indices, the absorption, its onsets and the efficiency are from n and k averaged over the three principal polarisations, whose permittivities are the eigenvalues of the complex tensor. The electronic permittivity is the mean of those eigenvalues in the static limit, and so needn't be the mean index squared. At 589 nm the three polarisations have indices of 1.35, 1.97 and 2.78, and coefficients 4πk/λ of 15, 17 and 0.67 per μm. The calculated state has less symmetry than the space group, so the principal polarisations aren't those that the space group singles out, and this spectrum is that of one domain. A figure across c is from ε averaged over that plane. The onsets that are given for single polarisations are for linear ones, which needn't be these. Where the polarisations differ much, a real film or powder can be far from their mean, depending on its grains' size and orientation.", "Sunlight (AM1.5G) offers 26.0 mA/cm² above the band gap of 1.59 eV, of which a film 500 nm thick on a mirror, with no reflection at its front, absorbs 15.9 by direct transitions. With only the radiative loss of a perfect absorber with that gap, a film's efficiency would be 18.6%. That is as uncertain as the absorption near the edge.", "The shift exceeds the gap that it corrects, so the strength of the absorption near the edge is uncertain. Where that absorption is strong, the index is uncertain too, even at long wavelengths. In a magnet one shift for all transitions is crude, and those within an ion's own shell, which colour many such crystals, are missing. Its magnetic order, with its orbitals, has less symmetry than the given structure, and so adds to any difference between polarisations. Domains, or warmth, would average that part out. If p, d or f levels of Au form a band edge, spin–orbit coupling mixes them, which can brighten a weak or forbidden transition, though not one that parity forbids, and can shrink the spread between polarisations.", "The order of its spins splits polarisations that the given structure makes alike, so the spread of the onsets is unsure, and the birefringence may owe something to that order.", "The remaining notes are on the crystal's structure and ground state.", "In its magnetic order, a distortion strains the crystal by up to 2.3%, which is averaged out in the structure that is given."]}, "run_times": {"this_property": ["HSE06 single point with band energies (10 atoms, 36 k-points, bands at 4 k-points, spin-polarised): 43 s on 16 vCPUs (Intel Xeon).", "r²SCAN+rVV10 single point with independent-particle optics (10 atoms, 400 k-points, 200-point k-mesh for the optics, 93 bands, k·p interpolation between the k-points, spin-polarised): 57 s on 16 vCPUs (Intel Xeon).", "r²SCAN+rVV10 single point with independent-particle optics (10 atoms, 400 k-points, 1 k-point for the optics, 13 empty bands, spin-polarised): 39 s on 16 vCPUs (Intel Xeon).", "Together these used 37 vCPU-minutes."]}}